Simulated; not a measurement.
{"material": "amorphous TiO₂", "defect": "Lu in place of Ti", "method": "These results are calculated by density functional theory, in the hybrid HSE06 unless a key names another functional. The film is modelled by 6 periodic cells, with no surface, which were chosen from 8 for a low energy and a wide gap. First the learned potential PET-MAD-S 1.6 quenched them from the melt at about 50 K/ps, with springs to keep hot anions from pairing. r²SCAN then aged each by keeping whichever of over 100 local disturbances lowered it, and r²SCAN+rVV10 relaxed it to zero stress. Plain r²SCAN then relaxed its atoms once more. Each site is a random Ti atom of a cell. The film only relaxes about the defect, and isn't melted or annealed with it, so an impurity that was there during growth may be bonded otherwise. Our plane-wave PAW DFT code relaxed each charge at fixed volume and spin, first in r²SCAN (500 eV) from distorted starts and from the neighbouring charges' structures, and then in HSE06 (450 eV) from the best of those, at Γ. Spin–orbit coupling and zero-point motion are left out. Charged cells have Kumagai and Oba's correction, and vertical levels that of Gake et al., both in our own code, with the film's dielectric constants from perturbation theory in r²SCAN, at Γ in one to three of its cells.", "known_error": "In our tests, mostly on vacancies, H and main-group guests in oxides and nitrides, a site's thermodynamic level in HSE06 moved by 0.05 eV in VASP at the same structures (root mean square), by 0.2 in a cell four times as large, and by 0.2 with 60% more starts, which moved a mean of six sites by 0.1. Most hardly moved, and a few by 1 eV or more. Those starts moved HSE06's vertical levels by 0.4 eV, and formation energies in both HSE06 and r²SCAN by 0.2, apart from two sites in Si₃N₄. Where we compared them, HSE06's gaps of such cells lay from about 1.5 eV under measured ones (SiO₂ and AlN) to about 1 over (Nb₂O₅), so whether a level near an edge is in a real film's gap isn't settled.", "check_against_measurements": "In HSE06, eleven vertical levels in amorphous oxides were 0.9 eV from measured absorption, photoemission and detrapping energies (root mean square), which misses our bar of 0.6, though an absorption also has the attraction that these leave out. The error in a change was 1.2 eV, against 2.1 for predicting none. HSE06's thermodynamic levels in two silicate glasses failed against redox potentials in melts: under 80% of pairs were in order, and changes were worse than predicting none. A melt compensates each charge and these cells don't, and the errors follow the defect's charge, by about 1 eV for each unit.", "definitions": "A level is the Fermi level at which two relaxed charges are equal in energy, whatever barrier lies between them. A vertical level keeps the atoms of its first charge, and has no attraction between electron and hole. Each method's edges are its own highest filled and lowest empty levels of the same cell with nothing added. They can be tail states, and they and the film's own traps can lie on the miscoordinated atoms that a fast quench leaves. U is the level at which a charge gains an electron less that at which it loses one. It is given only at sites where every carrier is on or beside the defect, and the spin on the Lu changes in both steps with no bond between anions made or broken, so its mean needn't be the difference of the mean levels. A carrier counts as spread if under about half of it lies in a sphere of 15 atoms' volume. So small a cell can't hold a shallow, hydrogen-like state. A state with no unpaired electron is spin-restricted. Each method has its own state of each charge, which is the lowest that it found, except that one with a spread carrier has to be 0.7 eV lower to count, and one with a carrier trapped elsewhere 0.5 eV. Charges that weren't tried can be lower, as the film itself can trap further carriers. A bond is any contact within 0.45 Å of the covalent radii's sum that no third atom bridges at over 80°. Formation energies have the Fermi level at the method's own valence edge, and exchange atoms with hcp Lu and ω-Ti. They leave out what the glass itself gained, where undoing the defect shows a gain. If the Lu held all the change, its formal valence would be the charge plus 4. An atom's spin or share is that in its Voronoi cell.", "charges_tried": ["0", "−1"], "site": "2 of 6", "place_angstrom": [4.51, 3.84, 3.96], "bonds_of_the_Ti_that_was_there_in_r2scan": "O at 1.76, O at 1.90, O at 1.91, O at 1.98, O at 1.98 Å", "the_host_cells_atoms_by_number_of_bonds_in_r2scan": {"O": {"2": 16, "3": 46, "4": 10}, "Ti": {"5": 8, "6": 26, "7": 2}}, "structure_before_relaxing_made_from_the_r2scan_host": {"lattice_angstrom": [[10.793, -0.065, -0.27], [-0.067, 10.968, -0.284], [-0.276, -0.288, 10.715]], "positions_angstrom": {"O1": [7.68, 6.9, 1.8], "O2": [7.91, 8.21, 5.47], "O3": [10.62, 1.47, -0.19], "O4": [2.48, 8.18, 9.56], "O5": [7.06, 0.1, 5.81], "O6": [9.34, 9.24, 10.44], "O7": [0.48, 2.34, 2.52], "O8": [8.64, 2.74, 4.87], "O9": [9.69, 10.28, 5.7], "O10": [10.11, 0.92, 4.14], "O11": [2.57, 9.88, 7.36], "O12": [8.84, 8.46, 7.78], "O13": [8.07, 4.98, 10.7], "O14": [4.33, 8.24, 6.93], "O15": [4.32, 9.82, 9.29], "O16": [4.97, 2.05, 4.67], "O17": [9.86, 8.01, 3.84], "O18": [8.25, 10.81, 8.24], "O19": [2.88, 0.3, 4.16], "O20": [3.62, 3.24, 7.32], "O21": [2.43, 6.11, 8.13], "O22": [8.29, 9.58, 2.93], "O23": [10.29, 6.23, 5.7], "O24": [3.7, 8.66, 4.06], "O25": [3.19, 6.56, 1.28], "O26": [7.42, 1.4, 3.32], "O27": [0.3, 3.58, 5.52], "O28": [8.16, 3.48, 1.76], "O29": [2.38, 2.29, 10.95], "O30": [8.43, 4.74, 6.47], "O31": [6.6, 2.62, 6.76], "O32": [1.12, 6.57, 0.01], "O33": [5.7, 4.17, 8.3], "O34": [7.05, 7.51, 9.61], "O35": [1.03, 5.68, 3.93], "O36": [1.36, 1.11, 6.26], "O37": [6.39, 9.19, 7.71], "O38": [5.96, 7.65, 3.84], "O39": [5.81, 10.2, 2.46], "O40": [5.01, 2.38, 9.98], "O41": [9.69, 2.17, 7.36], "O42": [9.18, 0.67, 1.75], "O43": [7.97, 2.4, 9.58], "O44": [7.0, 10.34, -0.1], "O45": [4.77, 6.48, 9.31], "O46": [5.75, 0.61, 8.55], "O47": [2.72, 3.16, 4.46], "O48": [0.59, 8.34, 7.14], "O49": [8.39, 5.83, 3.86], "O50": [1.73, 4.38, 1.92], "O51": [5.93, 4.85, 0.42], "O52": [4.22, 0.58, 0.74], "O53": [0.42, 10.17, 2.49], "O54": [2.4, 7.18, 5.72], "O55": [1.58, -0.3, 0.36], "O56": [0.13, 0.1, 8.54], "O57": [4.55, 3.57, 2.22], "O58": [5.46, 7.79, 1.02], "O59": [10.3, 5.99, 1.4], "O60": [1.02, 9.45, 4.84], "O61": [9.71, 6.04, 8.53], "O62": [3.93, 5.65, 4.1], "O63": [3.25, 9.34, 1.69], "O64": [4.84, 5.87, 6.65], "O65": [3.21, 4.57, 9.9], "O66": [4.19, 0.79, 6.79], "O67": [9.92, 4.03, 3.16], "O68": [1.45, 7.81, 3.03], "O69": [10.62, 3.69, 10.07], "O70": [6.11, 4.32, 4.86], "O71": [7.11, 6.44, 7.26], "O72": [6.73, 1.64, 0.95], "Ti73": [6.8, 1.71, 5.08], "Ti74": [9.37, 1.26, 8.88], "Ti75": [3.12, 1.49, 5.43], "Ti76": [2.88, 6.72, -0.52], "Ti77": [1.0, 2.9, 0.78], "Ti78": [0.69, 7.38, 4.84], "Ti79": [9.46, 4.66, 4.98], "Ti80": [4.55, 10.14, 7.52], "Ti81": [5.34, 11.38, 10.14], "Ti82": [0.75, 10.3, 6.89], "Ti83": [3.88, 4.9, 8.06], "Ti84": [4.17, 7.09, 5.09], "Ti85": [10.0, 9.93, 3.7], "Ti86": [7.85, 7.73, 3.62], "Ti87": [5.73, 7.37, 8.01], "Ti88": [4.15, 3.65, 0.41], "Ti89": [9.19, 2.19, 3.0], "Ti90": [1.5, 6.31, 1.97], "Ti91": [8.02, 9.75, 6.44], "Ti92": [6.54, 4.63, 6.6], "Ti93": [3.15, 10.07, -0.01], "Ti94": [9.02, 6.75, 7.08], "Ti95": [10.62, 10.78, 0.53], "Ti96": [1.13, 3.84, 3.64], "Ti97": [7.22, 3.37, 0.14], "Ti98": [9.9, 5.3, 10.18], "Ti99": [4.94, 8.68, 2.54], "Ti100": [7.38, 0.04, 2.01], "Ti101": [5.18, 2.3, 7.91], "Ti102": [2.29, 7.95, 7.55], "Ti103": [6.54, 6.63, 0.21], "Ti104": [10.45, 1.89, 5.76], "Ti105": [2.18, 9.62, 3.31], "Ti106": [7.88, 9.18, 9.34], "Ti107": [8.73, 5.3, 2.02], "Lu108": [4.51, 3.84, 3.96]}}, "gap_in_hse06_ev": 4.27, "gap_in_r2scan_ev": 3.01, "levels": [{"charges": "0/−1", "above_valence_edge_in_hse06_ev": 0.71, "below_conduction_edge_in_hse06_ev": 3.56, "above_valence_edge_in_r2scan_ev": 0.03, "notes_on_hse06": ["Here the spin changes on the atoms beside the Lu, and hardly on the Lu itself."]}], "vertical_levels": [{"from_charge": "0", "to_charge": "−1", "above_valence_edge_in_hse06_ev": 2.18, "below_conduction_edge_in_hse06_ev": 2.1}], "states_in_hse06": [{"charge": "0", "unpaired_electrons": 1, "carriers": "on or beside the defect", "lowest_of_the_charges_tried_at_fermi_levels": "below 0.71 eV", "formation_energy_in_r2scan_ev": 1.9, "bonds_of_the_added_Lu": "O at 2.04, O at 2.12, O at 2.15, O at 2.17, O at 2.20 Å", "atoms_with_most_spin": [{"atom": "O70", "spin": 0.85, "from_the_added_atom_angstrom": 2.2, "bonds": "Ti at 1.93, Lu at 2.20 Å"}], "other_minima": [{"uncorrected_energy_over_this_in_hse06_ev": -0.38, "unpaired_electrons": 1, "carriers": "some trapped elsewhere in the film"}, {"uncorrected_energy_over_this_in_hse06_ev": -0.17, "unpaired_electrons": 1, "carriers": "some trapped elsewhere in the film"}], "unpaired_electrons_tried_in_either_method": [1], "starts": {"HSE06": 4, "r²SCAN": 10}, "largest_force_ev_per_angstrom": 0.045, "relaxed_positions_of_atoms_that_moved_over_0.15_angstrom": {"O2": [8.01, 8.11, 5.53], "O3": [10.41, 1.42, -0.18], "O7": [0.32, 2.32, 2.52], "O8": [8.52, 2.85, 4.8], "O13": [8.13, 5.19, 10.65], "O29": [1.82, 2.16, 10.57], "O32": [1.22, 6.44, 0.0], "O38": [6.06, 7.84, 3.83], "O40": [5.08, 2.37, 9.84], "O47": [2.58, 3.03, 4.41], "O48": [0.58, 8.38, 7.36], "O51": [6.13, 4.91, 0.57], "O52": [4.03, 0.87, 0.39], "O57": [4.25, 3.31, 1.74], "O62": [4.01, 5.85, 4.13], "O65": [3.26, 4.42, 9.91], "O69": [10.37, 3.7, 10.01], "O70": [6.15, 4.48, 4.93], "O71": [7.16, 6.46, 7.45], "Ti76": [2.99, 6.63, -0.46], "Ti77": [0.69, 2.94, 0.73], "Ti84": [4.06, 7.19, 5.18], "Ti88": [3.79, 3.03, 0.14], "Ti92": [6.58, 4.75, 6.79], "Lu108": [4.44, 3.82, 3.71]}}, {"charge": "−1", "unpaired_electrons": 0, "lowest_of_the_charges_tried_at_fermi_levels": "above 0.71 eV", "formation_energy_in_r2scan_ev": 1.93, "correction_included_in_hse06_ev": -0.13, "bonds_of_the_added_Lu": "O at 2.06, O at 2.13, O at 2.13, O at 2.19, O at 2.20 Å", "unpaired_electrons_tried_in_either_method": [0], "starts": {"HSE06": 1, "r²SCAN": 8}, "largest_force_ev_per_angstrom": 0.014, "relaxed_positions_of_atoms_that_moved_over_0.15_angstrom": {"O3": [10.45, 1.42, -0.17], "O13": [8.15, 5.12, 10.67], "O29": [1.93, 2.15, 10.63], "O38": [6.07, 7.79, 3.8], "O47": [2.61, 3.04, 4.42], "O48": [0.58, 8.4, 7.37], "O51": [6.12, 4.91, 0.5], "O52": [4.08, 0.8, 0.5], "O57": [4.34, 3.36, 1.8], "O62": [3.9, 5.86, 4.08], "O69": [10.44, 3.69, 10.01], "O70": [6.26, 4.38, 4.93], "Ti77": [0.76, 2.92, 0.73], "Ti78": [0.7, 7.33, 4.69], "Ti84": [4.04, 7.14, 5.18], "Ti88": [3.85, 3.17, 0.19], "Lu108": [4.54, 3.85, 3.79]}}]}